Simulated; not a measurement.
{"film": "amorphous In–Zn oxide (In:Zn = 2:1)", "defect": "a doubly ionised oxygen vacancy", "series": "Oxygen vacancies in whole cells of amorphous In–Ga–Zn oxides, from film to film", "method": "Plane-wave PAW DFT in our DFT code, at the one k-point (¼, ¼, ¼) and at the film's own fixed lattice. r²SCAN found the structures, with the middle of a smooth cutoff at 330 eV in the searches and then at 540 eV. HSE06, DD-PBE0 and HISS are single points at those structures, at 510 eV. DD-PBE0 has 1/ε∞ = 0.246 of exact exchange, by the film's calculated ε∞, and HISS is a double range-separated hybrid. An even number of electrons was relaxed without spin, and then tested for a lower magnetic state in r²SCAN, but not in the hybrids. \"HSE06, relaxed\" has each structure converged again in HSE06. The search alone was at the k-point (½, ½, ½). A site is named by the metals about its O in the perfect film. A vacancy's site is the O's place that is left over when all O are matched to those by the least movement. The vacancy was relaxed at every O, and again with each near O halfway into it. Further starts came from a learned potential, which relaxed nine hard shakes at every O, and annealed the 16 lowest sites for 16 ps at up to 900 K. The neutral vacancy was relaxed at every O and about the lowest ionised forms, with metals drawn together, but had no anneal of its own, which may raise the level. A neutral form counts only if it keeps its electrons, though one that gives them to the conduction band may lie lower. A minimum or a hop wasn't kept if its atoms that move over 0.5 Å (16 or more, for a neutral form) form a chain across the cell, and so join their own images. A glass can relax for good when it's disturbed. So at low or limiting minima the defect was undone and the film relaxed, and any gain of over 0.05 eV was added back there, and at each minimum that is nearer to that film than to the first. That test can miss a gain, so a low site may still owe some of its depth to one. It can also find a gain that a form hadn't taken, which puts that form too high. A vacancy's O was put back in its own place and in other holes, 24 of them for the lowest sites. A minimum's chain across the cell was counted from the first film. But once the search had ended, up to two refused minima of charge +2 were tested further, if they lay over 0.05 eV under the lowest and had no chain as counted from a film that had relaxed for good. Each was kept if it stayed that low after more tests for a gain, and also after allowing for its change against plain vacancies in a cell four times as large. A gain that those tests found was also added back at any kept minimum that is nearer to its film than to every earlier one. The table's energies are r²SCAN single points at 540 eV on the search's structures. An O's lowest minimum may also be one that the search for hops came upon, and the low sites were searched hardest. The cell's lowest were relaxed again at 540 eV. A linear fit of ours, of the hybrids' energies to interatomic distances, then picked any further minima of charge +2 that a hybrid might put under the lowest, and up to three of those were converged too. One was passed over if it lay in another relaxed film, or if its own or a neighbour's undoing showed a gain in r²SCAN, or by that fit one of over half its depth in a hybrid. No value is the fit's. A formation energy has the Fermi level at the same method's conduction edge, with the atoms at rest, counts O from ½O₂ and H from ½H₂, and has Kumagai and Oba's correction for a charge's images, as the mean over the cell's converged structures at that charge. The level is the Fermi level at which the lowest forms that were found at the two charges tie, wherever they lie in the cell. It's counted from that edge, so one in the gap is negative. Lengths, charges and harmonic wavenumbers are r²SCAN's. In, Ga and Zn count as bonded to O within 2.65, 2.35 and 2.5 Å, and to H within 2.45, 2.2 and 2.25. A bond to O is broken or made if it passes that by 0.15 Å on both sides.", "film's_making": "The film is modelled by 8 cubic, periodic and stoichiometric cells of 168 atoms, with no surface and no hydrogen of their own. A learned potential cooled each from a melt, at 30 K/ps from 1,900 to 700 K, at no pressure. Most compositions were cooled more slowly, but those like this one then tend to crystallise. r²SCAN relaxed the cells to zero pressure, though a cube keeps a shear stress of about 1 GPa, and aged them: it put a vacancy (neutral, and +2) or a proton at each O, or a hydride beside each metal atom, relaxed, undid that and relaxed again, and kept any form that was over 0.04 eV lower with no O–O or metal–metal bond. A wider search can still find lower ones. A sputtered or ALD film isn't made so, and its structure may differ.", "known_errors": "In six cells of different compositions, r²SCAN's search for the ionised vacancy went on with more starts at every O, about 65% more hops and a longer anneal at 1,000 K, which lowered the lowest site in two, by 0.05 and 0.15 eV (2 and 10% of the long-range barrier). None of those cells was of lowered density. A minimum that is nearer to several relaxed films than to the first takes the greatest of their gains, which may be too much. At the search's own sites every method takes r²SCAN's gain, which the lowest has in about a third of the cells. Some of a site's depth in a hybrid may be a gain of the film's that r²SCAN lacks. The remaining tests were of defects at single sites in such films. Forms in five compositions were relaxed again in cells eight times as large, in r²SCAN at the lower cutoff and with no new search. Some bare vacancies then gave their electrons to the band, and fell by 0.4 to 1.5 eV (30% of r²SCAN's gap or more), so the small cell can hold forms that a film wouldn't. They were all three neutral ones whose filled level lay within 0.3 eV of the conduction edge, three of 13 from there to 0.7, and seven of nine at +1 within 0.6, but none of 13 deeper forms. With electrons kept at the defect, 39 levels moved by 0.05 eV (root mean square; 4% of that gap), and 81 formation energies by 0.06, but 20 others, in which more than five atoms move over 0.5 Å, by 0.18 (15%). At the same structures, 16 r²SCAN levels differed in VASP by 0.04 eV, and 40 formation energies by 0.07 (root mean squares; 3 and 5% of the gap). From each method's conduction edge, 29 levels lay on average 0.57 eV higher in r²SCAN than in the RPA with G₀W₀'s edge, and 0.40 higher in HSE06 (19 and 14% of G₀W₀'s gap). DD-PBE0's and HISS's differed from the RPA's by 2 and 5% of it (root mean squares), though their gaps are 17% wider.", "lab_check": "We found no measured thermodynamic level or formation energy of this defect in an amorphous film, so those and their trends with composition are unchecked. In crystalline ZnO, each method makes the vacancy deep, with no stable +1 charge, as is observed. Its filled level's depth there was 32% (1.0 eV) less than its absorption peak's energy in HSE06, which misses our bar of 0.8 eV, and 9 to 11% less in DD-PBE0 and HISS. With no bar set, 53 neutral vacancies' filled levels in amorphous InGaZnO₄ were compared with the mean optical depths of states in two sorts of transistor, which were put down to vacancies only by comparison with DFT. On average HSE06's were 17 and 31% too shallow, DD-PBE0's 36 and 13% too deep, and HISS's within 15%. HSE06's gap of amorphous InGaZnO₄ is 21% under measured ones, and DD-PBE0's and HISS's are 8 to 9% over.", "cell": {"name": "cell 7", "atoms": "In48 Zn24 O96", "side_Å": 13.01, "film's_density_g/cm³": 6.48, "defects_per_cm³": "5e+20"}, "table_in_r²SCAN": {"columns": "the O that was taken out and its metals; after a plain relaxation, the O whose place is vacant, the furthest move of an atom in Å and the energy; and the energy of the lowest minimum that was found with the first O's place vacant. Energies are in eV, over the table's lowest.", "rows": ["72 InZn3 72 0.7 1.39 1.13", "73 In4 138 2.7 0.67 1.24", "74 In3 74 0.6 1.37 1.19", "75 In2Zn2 92 2.6 0.35 1.07", "76 In3Zn 76 1.3 1.64 1.54", "77 In2Zn2 77 1.1 1.38 1.32", "78 In3Zn 78 0.7 1.24 1.24", "79 In4 124 2.2 0.62 none", "80 In2Zn2 80 1.1 0.69 0.42", "81 In4 81 1.1 2.27 2.22", "82 In4 82 0.3 0.95 0.80", "83 In3 83 0.8 1.03 1.03", "84 In3Zn 84 0.3 1.05 1.05", "85 In3Zn 85 1.4 1.14 1.11", "86 In4 86 0.4 1.12 0.96", "87 In3Zn 87 0.7 1.15 0.61", "88 In2Zn2 88 0.8 1.01 1.01", "89 In2Zn 89 0.7 0.53 0.06", "90 In3Zn 90 1.0 1.36 1.08", "91 In3Zn 91 1.1 1.69 0.98", "92 In3Zn 92 0.8 0.35 0.35", "93 In2Zn2 93 1.7 1.66 1.66", "94 In3Zn 94 0.5 1.58 1.58", "95 InZn3 95 0.7 1.21 1.17", "96 In2Zn2 96 0.4 1.29 1.16", "97 In4 97 0.7 1.87 1.87", "98 In3Zn 116 1.6 0.89 1.43", "99 In3 110 2.7 0.19 none", "100 In3 92 1.9 0.59 none", "101 In2Zn2 101 1.3 1.88 1.87", "102 InZn3 102 1.1 1.39 0.84", "103 In3Zn 103 0.6 1.87 1.87", "104 In2Zn2 104 0.9 1.35 0.91", "105 In2Zn2 105 1.1 0.70 0.01", "106 In2Zn 148 1.9 1.05 1.41", "107 In2Zn2 107 0.7 1.69 1.63", "108 In2Zn2 108 1.3 0.87 0.87", "109 In2Zn2 109 0.7 1.34 1.02", "110 In2Zn2 110 0.5 0.19 0.14", "111 In3Zn 111 1.1 1.44 0.64", "112 In2Zn2 112 0.3 1.95 1.80", "113 InZn2 113 0.9 1.20 1.12", "114 In4 114 0.8 1.99 1.99", "115 In2Zn 115 1.3 0.91 0.76", "116 In2Zn2 116 0.6 1.09 0.76", "117 In3Zn 117 0.5 2.00 2.00", "118 In4 110 2.8 0.19 none", "119 In3Zn 119 0.9 0.75 0.75", "120 In2Zn2 128 3.1 0.66 none", "121 In2Zn 124 2.0 0.73 0.60", "122 In3Zn 122 0.7 1.25 1.05", "123 In3Zn 123 0.3 1.69 1.00", "124 In3 124 0.7 0.79 0.17", "125 In3 125 0.7 1.54 1.54", "126 In2Zn2 126 0.9 0.82 0.78", "127 In4 127 0.8 1.81 1.77", "128 In2Zn2 128 1.0 0.66 0.66", "129 In3Zn 92 2.0 0.35 1.01", "130 In3Zn 130 0.5 1.38 1.12", "131 In4 131 1.2 1.74 1.74", "132 In4 132 0.6 0.85 0.69", "133 In2Zn2 133 0.4 1.29 1.29", "134 In3Zn 134 1.4 0.71 0.50", "135 In3 135 1.0 1.22 1.22", "136 In2Zn2 136 0.9 1.02 0.35", "137 In3Zn 137 0.9 1.54 1.12", "138 In3Zn 138 1.0 0.68 0.32", "139 In4 139 0.8 2.25 1.82", "140 In3 140 0.7 1.68 1.68", "141 In3Zn 141 0.4 1.47 1.47", "142 InZn3 142 0.8 0.99 0.34", "143 In3 143 0.7 1.49 1.20", "144 In2Zn2 144 0.5 2.52 2.52", "145 In2Zn2 145 1.0 1.32 1.30", "146 In2Zn 162 3.3 0.49 2.12", "147 In3Zn 147 1.1 0.23 0.00", "148 InZn2 148 1.2 1.08 1.05", "149 In3 149 0.8 1.83 1.77", "150 InZn3 150 0.6 1.43 1.33", "151 In3 151 0.8 1.91 1.71", "152 In2Zn2 152 1.2 1.45 1.36", "153 In4 153 0.5 1.12 1.08", "154 In2Zn2 154 0.8 1.46 1.46", "155 In3Zn 155 0.9 1.61 1.14", "156 In2Zn2 156 0.5 1.37 1.37", "157 In4 157 0.9 0.72 0.72", "158 In3Zn 158 1.1 1.21 1.18", "159 In3Zn 110 2.7 0.19 none", "160 In3 119 2.3 0.89 none", "161 In2Zn2 161 0.5 2.10 2.10", "162 In3Zn 162 1.2 0.51 0.03", "163 In4 163 1.2 0.86 0.69", "164 In3Zn 164 0.8 1.63 1.63", "165 In3 165 1.3 0.93 0.35", "166 In3Zn 166 1.1 0.55 0.55", "167 In4 167 0.5 1.59 1.59"], "after_a_plain_relaxation": {"mean_eV": 1.18, "standard_deviation_eV": 0.52, "mean_by_metals_eV": {"In2Zn": "0.74 at 5 sites", "In3Zn": "1.14 at 29 sites", "In3": "1.19 at 13 sites", "In2Zn2": "1.24 at 26 sites", "InZn3": "1.28 at 5 sites", "In4": "1.29 at 16 sites"}}}, "cell's_gap_eV": {"r²SCAN": 0.91, "HSE06": 1.94, "DD-PBE0": 2.59, "HISS": 2.83, "HSE06, relaxed": 2.01}, "lowest_at_charge_+2": [{"site": "O 147 (In3Zn)", "its_metals_in_the_perfect_film_(and_how_many_O_each_has)": "In at 2.11 Å (5 O), In at 2.14 Å (5 O), In at 2.16 Å (6 O), Zn at 2.39 Å (5 O)", "film's_change": {"furthest_move": "In by 0.92 Å", "move_over_0.5_Å": "1 In, 2 Zn and 3 O", "bonds_broken": "3 Zn–O", "bonds_made": "3 In–O and 2 Zn–O"}, "atoms_within_3.5_Å_xyz": "In -1.73 0.77 1.20; O -1.04 -1.38 1.50; In 0.96 -1.83 1.02; O 1.07 -1.90 -1.01; In 0.46 -0.56 -2.52; Zn 1.66 1.24 1.78; O -1.41 2.37 -0.12; O -0.23 1.38 2.47; O 2.52 1.31 0.10; O -1.35 0.47 -2.63; O 1.25 1.40 -2.40; O -3.07 -0.15 -0.12; O 1.92 -0.60 2.33; In -0.63 2.42 -2.08", "formation_energy_eV": {"r²SCAN": 1.29, "HSE06": 1.41, "DD-PBE0": 2.0, "HISS": 2.35, "HSE06, relaxed": 1.52}}, {"site": "O 162 (In3Zn)", "its_metals_in_the_perfect_film_(and_how_many_O_each_has)": "In at 2.09 Å (6 O), In at 2.12 Å (6 O), In at 2.17 Å (5 O), Zn at 2.24 Å (5 O)", "film's_change": {"furthest_move": "In by 1.36 Å", "move_over_0.5_Å": "2 In, 5 O and 3 Zn", "bonds_broken": "3 In–O and 4 Zn–O", "bonds_made": "4 In–O and 1 Zn–O"}, "atoms_within_3.5_Å_xyz": "In 0.60 1.66 0.88; O -1.45 1.40 -0.19; O 1.78 0.76 -0.76; In 0.69 -0.71 -1.95; O 1.35 -0.15 1.77; In -1.93 -0.13 1.27; Zn 0.67 -1.93 1.29; O 1.24 -2.12 -0.51; O -0.90 0.38 -2.68; O -0.74 1.31 2.47; Zn 2.93 -0.21 0.52; O -1.24 -2.07 1.85; Zn -2.56 0.57 -1.77; O -3.03 -0.90 -0.44", "formation_energy_eV": {"r²SCAN": 1.32, "HSE06": 1.39, "DD-PBE0": 1.97, "HISS": 2.25, "HSE06, relaxed": 1.34}, "notes": ["Converging it again in HSE06 moved an atom by 0.8 Å, to the same structure as another site, so the two count once in relaxed HSE06."]}, {"site": "O 162 (In3Zn)", "its_metals_in_the_perfect_film_(and_how_many_O_each_has)": "In at 2.09 Å (6 O), In at 2.12 Å (6 O), In at 2.17 Å (5 O), Zn at 2.24 Å (5 O)", "film's_change": {"furthest_move": "In by 1.37 Å", "move_over_0.5_Å": "1 In, 3 Zn and 5 O", "bonds_broken": "3 In–O and 3 Zn–O", "bonds_made": "4 In–O and 1 Zn–O"}, "atoms_within_3.5_Å_xyz": "In 0.62 1.67 0.88; O -1.44 1.40 -0.19; O 1.81 0.77 -0.73; In 0.72 -0.69 -1.94; O 1.34 -0.14 1.78; In -1.92 -0.11 1.29; Zn 0.67 -1.92 1.29; O 1.25 -2.11 -0.51; O -0.88 0.38 -2.68; O -0.73 1.33 2.47; Zn 2.94 -0.20 0.55; O -1.24 -2.06 1.86; Zn -2.52 0.55 -1.75; O -3.01 -0.90 -0.42", "formation_energy_eV": {"r²SCAN": 1.32, "HSE06": 1.31, "DD-PBE0": 1.9, "HISS": 2.1, "HSE06, relaxed": 1.34}}], "lowest_at_charge_0,_from_223_starts": [{"site": "O 128 (In2Zn2)", "trapped_electrons": {"of_the_highest_filled_level": "In with 3 O has 27% (and gains 0.81 e), Zn with 4 O has 12% (and gains 0.26 e)", "closest_of_those_metals": "In–Zn at 2.66 Å, against 2.81 in the perfect film"}, "film's_change": {"furthest_move": "In by 1.74 Å", "move_over_0.5_Å": "1 In, 3 Zn and 2 O", "bonds_broken": "3 In–O and 4 Zn–O", "bonds_made": "4 In–O and 3 Zn–O"}, "atoms_within_3.5_Å_xyz": "In -0.05 1.04 -1.06; Zn -0.34 -1.57 -1.47; O 1.57 -1.80 0.00; In 0.15 -2.32 1.48; In 2.70 -0.42 1.17; O -1.33 1.11 2.46; O 1.24 -0.70 2.67; O 0.06 3.06 -0.24; O 2.83 1.26 0.00; Zn -0.56 2.65 1.54; O -1.09 -2.92 -0.18; O -1.78 1.30 -2.43; O -3.27 -0.69 0.83", "formation_energy_eV": {"r²SCAN": 2.46, "HSE06": 2.25, "DD-PBE0": 2.26, "HISS": 2.52, "HSE06, relaxed": 2.25}}, {"site": "O 100 (In3)", "trapped_electrons": {"of_the_highest_filled_level": "In with 3 O has 20% (and gains 0.61 e), In with 4 O has 14% (and gains 0.47 e)", "closest_of_those_metals": "In–In at 2.80 Å, against 3.48 in the perfect film"}, "film's_change": {"furthest_move": "O by 0.78 Å", "move_over_0.5_Å": "1 O and 1 In", "bonds_broken": "1 In–O and 1 Zn–O", "bonds_made": "2 In–O"}, "atoms_within_3.5_Å_xyz": "In -0.32 1.46 0.35; In 0.09 -1.20 1.13; O -0.54 1.25 -1.84; In 1.11 -0.01 -2.30; O 2.35 1.25 -1.08; O -1.32 -2.60 0.32; O 1.65 -2.46 0.37; O 0.36 -2.00 -2.31; O -1.68 -0.96 2.44; O -3.10 0.34 -0.38; O 1.35 -1.09 2.83; O -1.82 2.36 1.47; O 0.11 3.45 -0.35; In -2.50 0.63 -2.36", "formation_energy_eV": {"r²SCAN": 2.64, "HSE06": 2.43, "DD-PBE0": 2.44, "HISS": 2.81, "HSE06, relaxed": 2.44}}], "level_(+2/0)_from_the_conduction_edge_eV": {"r²SCAN": 0.59, "HSE06": 0.47, "DD-PBE0": 0.18, "HISS": 0.21, "HSE06, relaxed": 0.45}, "methods_agree_on_its_sign": true, "notes": ["The defect was undone at 38 minima of charge +2, and gains of up to 0.42 eV were added back at 39 of all 522."], "run_times": ["rough r²SCAN relaxations of a search, in our DFT code, 111 runs (167 atoms): 20 to 68 s each on one H200.", "relaxations with a learned potential, and not DFT, 2 runs (167 atoms): 64 to 86 s each on one shared H100.", "anneals by molecular dynamics, and relaxations with a learned potential, and not DFT, 2 runs (167 atoms): 161 to 233 s each on one shared H100.", "r²SCAN single points at the search's sites, with the search for lower states, in our DFT code, 7 runs (167 atoms): 33 to 115 s each on one H200.", "r²SCAN relaxation and single point, in our DFT code, 10 runs (167 atoms): 12 to 19 s each on one H200.", "single points in HSE06, DD-PBE0, HISS, with the search for lower states, in our DFT code, 19 runs (167 to 168 atoms): 35 to 69 s each on one H200.", "HSE06 relaxation and single point, in our DFT code, 11 runs (167 to 168 atoms): 20 to 29 s each on one H200.", "r²SCAN relaxation and single point, in our DFT code (168 atoms): 189 s on 8 vCPUs (AMD EPYC).", "rough r²SCAN relaxations of a search, in our DFT code (168 atoms): 61 s on 4 vCPUs (AMD EPYC).", "single points in r²SCAN, HSE06, DD-PBE0, HISS, with the search for lower states, in our DFT code (168 atoms): 124 s on one H200.", "single points in HSE06, with the search for lower states, in our DFT code (168 atoms): 36 s on one H200.", "the whole cell's rough r²SCAN force constants, by finite differences, in our DFT code, 16 runs (167 atoms): 108 to 157 s each on one H200.", "r²SCAN saddle search and single point, in our DFT code, 8 runs (167 atoms): 12 to 19 s each on one H200.", "HSE06 saddle search and single point, in our DFT code, 7 runs (167 atoms): 29 to 56 s each on one H200.", "the molecule O₂ in each method, in our DFT code (2 atoms): 246 s on 8 vCPUs (AMD EPYC)."]}